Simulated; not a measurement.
{"formula": "TaSe2", "space_group": "R3m", "property": "a calculation that gave no result", "of": {"calculation": "a search for hops corrected by DFT", "settings": {"ion": "Se", "by": "interstitial", "charge": 0, "directions": 1}}, "method": {"name": "a search for hops corrected by DFT, for the crystal as relaxed in r²SCAN+rVV10", "program": "UPET 0.3.1, and the DFT code"}, "notes": ["The remaining notes are on the crystal's structure and ground state.", "The magnetic orders were compared without spin–orbit coupling, which is strong on Ta, and can change which is lowest.", "r²SCAN+rVV10 can choose the wrong magnetic order, or give one to a crystal that really has none."], "caution": "The crystal's structure or ground state is in some doubt; see the notes after the results.", "structure": {"cell": {"a": 3.451, "c": 19.483}, "sites": [["Ta", "3a", 0, 0, 0], ["Se", "3a", 0, 0, 0.2479], ["Se", "3a", 0, 0, 0.419]], "relaxed_in": "r²SCAN+rVV10", "starting_structure": "a calculated one from the Materials Project"}, "ground_state": {"method": "r²SCAN+rVV10", "program": "dft", "energy_above_hull_meV_per_atom": 0, "magnetic_order": "antiferromagnetic"}, "notes_on_the_results": {"notes": ["No barrier is given for interstitial Se in a neutral cell, since one candidate hop's saddle wasn't reached or wasn't sought, and the learned potential's rough energy halfway along it leaves open that this hop gives a lower path. The search ran in the learned potential PET-OMat, in a supercell of 48 atoms that repeats every 9.7 Å, with the crystal's lattice held. The supercell is neutral, but its interstitial may pass charge to the crystal's bands, and a real one may be charged. As the potential relaxes it, without DFT, the interstitial can rest in several forms. Form A is at (0.00, 0.00, 0.86), with 1 Ta at 2.67 Å and 3 Se at 2.54 Å. Form B, which is 0.11 eV higher, is a pair of Se atoms 2.32 Å apart that share one Se2 site. Form C, which is 0.41 eV higher, is at (0.01, 0.50, 0.17), with 3 Ta at 3.46 to 4.04 Å, 3 Se at 2.38 to 2.53 Å and 4 more Se at 3.18 to 3.31 Å. Form D, which is 0.40 eV higher, is at (0.21, 0.60, 0.83), with 1 Ta at 3.31 Å, 2 Se at 2.33 to 2.51 Å and 2 more Se at 2.80 to 2.84 Å. In r²SCAN+rVV10, with the potential's correction for the cell's size, form B is the lowest, and form A is 0.01 eV higher and form C is 0.46 eV higher. Energies are counted from the interstitial's lowest form, and the potential's values, with the same correction for the cell's size, are in brackets. Those values, all of the potential's other figures below and the lengths of the hops come from structures that the potential relaxed and DFT didn't. The potential's figures are counted from its own lowest form, which it puts 0.11 eV below the one that is lowest in r²SCAN+rVV10. The interstitial's hops calculated in r²SCAN+rVV10 are one from form A to form A, in which 2 atoms move together, by 2.26 and 2.25 Å, with its saddle at 0.55 eV (0.37); one from form C to form C, in which 2 atoms move together, by 3.35 and 2.25 Å, at 0.56 eV (0.41); one from form A to form C, in which 2 atoms move together, by 2.25 and 2.25 Å, at 0.56 eV (0.41). The potential's own energies, on structures that it relaxed and DFT didn't, give 0.37 eV. Taken as they stand, DFT's give a path in the ab plane at 0.55 eV, which includes −0.08 eV for the cell's size, from structures that the potential relaxed and DFT didn't. That figure fails a check, so it may be far off, and doesn't count as a value. For such a defect a potential can be much farther from DFT than for a simple ion in a salt. In the supercell the potential has 0.49 eV for the saddle that limits its own easiest path, and on the same structures, with no atom moved, a second potential, MACE-MPA-0, has 0.26 eV.", "The remaining notes are on the crystal's structure and ground state.", "In its magnetic order, a distortion shifts atoms by up to 0.01 Å, which is averaged out in the structure that is given.", "Calculated moments can open a gap as narrow as this crystal's in one that is really a metal, as r²SCAN's do in TaSe₂, though a real gap may also be wider."]}, "run_times": {"this_calculation": ["The learned potential PET-OMat, relaxations and nudged elastic bands for an interstitial's hops, then single points of the smaller cell in MACE-MPA-0 (49 atoms, at least 17 paths, minima and saddles relaxed again with 289 atoms): 22 min on 16 vCPUs (Intel Xeon).", "The learned potential PET-OMat, finite-difference Hessian to precondition DFT's steps, 6 runs (49 atoms): 18 to 22 s each on 4 vCPUs (Intel Xeon), summing to 1.9 min.", "r²SCAN+rVV10 single point, 25 runs (49 atoms, 6 k-points, spin-polarised): 36 s to 5.4 min each on 16 vCPUs (AMD EPYC), summing to 28 min.", "Together these used 13 vCPU-hours."]}}